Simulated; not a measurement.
{"formula": "Pt2GaCrO8", "space_group": "Cmmm", "property": "optical response and colour of a metal", "method": {"name": "r²SCAN", "program": "dft", "known_error": "In our tests on 21 metals, its reflectance near 633 nm missed the measured one by 4 percentage points in the median, but by 19 to 28 in copper, TiN and AuAl₂, and in an earlier test by 38 in VN."}, "notes": ["The spectrum is that of independent particles, without local fields or spin–orbit coupling. The free electrons' damping isn't calculated, but taken as 0.1 eV. The transitions between bands are smeared by 0.1 eV, and their lifetimes, which would smooth peaks and dips, are left out.", "A reflectance is a flat surface's at normal incidence, and the colour is that of its mirror reflection in daylight. They and ε are means over polarisations. The film is free-standing and has that mean ε, and the sunlight is AM1.5G. The sphere is far smaller than the wavelength, and a value for a range is a mean over photon energy.", "These are the figures of the magnetic order that is given, and can change much with that order. The plasma energy and colour can be far off if the moments are false.", "The lowest plasmon is taken as the first energy at which ε₁ rises through zero with an ε₂ under 2, or under 5 if that zero is sharp. The strongest peak of energy loss can lie far higher. Over 8 eV ε₁ often grazes zero, so the plasmon can be many eV wide, and another zero could have counted. Its energy hasn't been tested against measurement.", "The remaining notes are on the crystal's structure and ground state.", "Without a U, r²SCAN can turn an insulating oxide or halide with moments into a metal.", "r²SCAN can give a metal moments that are too large, or that the real one lacks, and can choose the wrong order."], "values": {"unscreened_plasma_energy_of_free_electrons_eV": 1.54, "least_unscreened_plasma_energy_over_polarisations_eV": 1.2, "polarisation_of_plasmon_and_onset": "along a", "lowest_plasmon_eV": 8.95, "interband_onset_eV": null, "reflectance_percent": {"450 nm": 27, "550 nm": 23, "633 nm": 21, "650 nm": 21}, "permittivity_at_633_nm": {"ε1": 6.6, "ε2": 2.4}, "interband_ε2": {"0.5 eV": 16, "0.75 eV": 14, "1 eV": 4.3, "1.25 eV": 2.7, "1.5 eV": 2.7, "2 eV": 2.5, "3 eV": 4.5, "5 eV": 6.3}, "colour_CIELAB": {"L*": 55, "a*": 0, "b*": -6, "C*": 6}, "sunlight_absorbed_by_an_opaque_piece_percent": 74, "daylight_through_a_10_nm_film_percent": 69, "width_of_hyperbolic_range_eV": 0.0, "absorption_of_a_small_sphere_in_water_um2_per_um3": {"400 to 700 nm": 6.5, "700 to 1350 nm": 8.4}, "mean_interband_ε2_from_800_to_2500_nm": 7.1}, "structure": {"cell": {"a": 6.321, "b": 6.376, "c": 6.112}, "sites": [["Pt", "4k", 0, 0, 0.2512], ["Ga", "2b", 0.5, 0, 0], ["Cr", "2c", 0.5, 0, 0.5], ["O", "4i", 0, 0.1949, 0], ["O", "4j", 0, 0.2005, 0.5], ["O", "8o", 0.311, 0, 0.2567]], "relaxed_in": "r²SCAN", "starting_structure": "a calculated one, made by putting other elements into a structure from the Materials Project or the Crystallography Open Database and relaxing it with the learned potential PET-OMat"}, "ground_state": {"method": "r²SCAN", "program": "dft", "energy_above_hull_meV_per_atom": 25, "magnetic_order": "ferromagnetic"}, "notes_on_the_results": {"notes": ["The free electrons' plasma energy is 1.54 eV (1.9 along a, 1.4 along b and 1.2 along c). The plasmon is given for light polarised along a, where the crystal conducts best. That polarisation's ε₁ first rises through zero at 1.12 eV, but with an ε₂ of 2.2 that is too damped to count as a plasmon. With such a loss a zero counts only if its width is under a fifth of its energy, and this one's width is 0.23 eV, which depends on the assumed damping. The lowest zero that is sharp, or has little loss, is the plasmon at 8.95 eV.", "Up to 8 eV, the mean ε₂ of the transitions between bands has local peaks of 7.5 at 4.2 eV and 7.8 at 6.0 eV. For light polarised along a, the ε₂ of the transitions between bands is already over 1 at 0.3 eV, the lowest energy that is looked at, so no onset is given. A clear window, in which it stays under 1 just above the plasmon, is looked for only where the plasmon lies under 5 eV.", "At 633 nm, depending on the polarisation, it reflects 23% along a, 19% along b and 22% along c, a contrast of 4 points.", "Between 0.5 and 5 eV, a small sphere of it in water absorbs with its most prominent peak at 1.00 eV, where its cross-section for each volume is 21 μm² per μm³ and ε is −3.0 + 2.9i for the polarisation that absorbs most. By 5 eV that cross-section has risen further, to 37. The sphere's plasmon needs ε₁ near −3.5 and a small ε₂.", "From 6.16 eV to 7.81 eV, ε₁ is negative for one polarisation and positive for another, and that is the widest of several such stretches. But to count as hyperbolic it has to be larger in size than ε₂ in both, and no such range is 0.05 eV wide. Within that stretch it comes nearest at 7.08 eV, where ε is −2.3 + 4.1i along a, 2.6 + 4.1i along b and −1.6 + 6.7i along c."]}, "run_times": {"this_property": ["r²SCAN single point with independent-particle optics (12 atoms, 784 k-points, 57 empty bands, spin-polarised): 53 min on 16 vCPUs (AMD EPYC)."]}}